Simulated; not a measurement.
{"formula": "Ti4GaSi", "space_group": "P4/mcc", "property": "relaxed structure and formation energy", "method": {"name": "r²SCAN", "program": "dft", "known_error": "On alloys and other crystals with few anions or none in our tests, it missed measured formation enthalpies by 0.05 eV per atom and volumes by 1.5% on average. Its competing phases and elements may have used any of our builds. Put on one zero, their energies agreed within 0.13 meV per atom in nine of ten, but about one magnetic run in fifty ended in another state."}, "notes": ["A learned potential took the relaxation's first steps, and DFT finished it. No distortion of lower symmetry was looked for, except any that an order of spins or orbitals brings, so the crystal may be unstable against one.", "The hull is built from a list of measured and predicted phases of these elements, in the same method. Most of those were relaxed by a learned potential and then loosely by DFT, which in a few left the potential's cell as it was.", "In our tests the cohesive energies of 22 transition metals missed by 0.4 eV per atom on average, and a compound carries its elements' errors in proportion.", "The states at the Fermi level are averaged over about 0.1 eV.", "The formation energy is relative to ω-Ti (lower in r²SCAN than its usual form), α-Ga and diamond Si.", "Our list of phases has no other structure of this formula, so none was compared."], "structure": {"cell": {"a": 6.207, "c": 4.962}, "sites": [["Ti", "8m", 0.1557, 0.3527, 0], ["Ga", "2a", 0, 0, 0.25], ["Si", "2c", 0.5, 0.5, 0.25]], "relaxed_in": "r²SCAN", "before_relaxation": {"source": "a calculated one from the Alexandria database", "space_group": "P4/mcc", "cell": {"a": 6.225, "c": 4.985}, "sites": [["Ti", "8m", 0.1554, 0.3532, 0], ["Ga", "2a", 0, 0, 0.25], ["Si", "2c", 0.5, 0.5, 0.25]]}}, "values": {"formation_energy_eV_per_atom": -0.538, "energy_above_hull_meV_per_atom": 49, "cohesive_energy_eV_per_atom": 4.91, "band_gap_eV": 0.0, "states_at_fermi_level_per_eV_per_atom": 0.72, "unenhanced_sommerfeld_coefficient_mJ_per_K2_per_mol_of_atoms": 1.7, "density_g_per_cm3": 5.03, "volume_Å3_per_atom": 15.93, "magnetic_order": "none", "dimensions_of_bonding": 3, "is_polar": false, "nearest_neighbours_Å": {"Ga–Ga": 2.48, "Si–Si": 2.48, "Ti–Si": 2.63}, "neighbours": {"Ti": "2 Si at 2.63 Å, 11 Ti (1 at 2.66 and 10 at 3.02 to 3.38 Å) and 2 Ga at 2.70 Å", "Ga": "2 Ga at 2.48 Å and 8 Ti at 2.70 Å", "Si": "2 Si at 2.48 Å and 8 Ti at 2.63 Å"}, "lowest_mixture_of_other_formulas": [{"formula": "Ti2Ga", "space_group": "P6_3/mmc", "share_of_atoms": 0.5, "formation_energy_eV_per_atom": -0.46, "structure_is_from": "the Materials Project"}, {"formula": "Ti2Si", "space_group": "I4/mcm", "share_of_atoms": 0.5, "formation_energy_eV_per_atom": -0.714, "structure_is_by_analogy": true}], "energy_above_that_mixture_meV_per_atom": 49}, "notes_on_the_results": {"notes": ["No lower state came from starting with parallel or opposed spins."]}, "run_times": {"relaxation_and_ground_state": ["The learned potential PET-MAD, first guess at the structure, which DFT may not use (12 atoms): 9 s on 4 vCPUs (AMD EPYC).", "r²SCAN single point, 7 runs (12 atoms): from 9 s (250 k-points, light settings) to 18 s (250 k-points, spin-polarised, light settings) on 4 vCPUs (AMD EPYC), summing to 95 s.", "r²SCAN single point, 6 runs (spin-polarised, light settings): from 6 s to 15 s (both of those: 12 atoms, 250 k-points) on 16 vCPUs (AMD EPYC), summing to 67 s.", "r²SCAN relaxation (12 atoms, 180 k-points, 6 steps): 9 s on 16 vCPUs (AMD EPYC).", "r²SCAN single point with band energies (12 atoms, 250 k-points, bands at 138 k-points): 10 s on 16 vCPUs (AMD EPYC).", "Together these used 30 vCPU-minutes."]}}